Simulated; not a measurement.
{"stack_from_the_bottom_up": "Si-terminated CoSi2(111) | about 7.5 N atoms per nm² | Si-terminated CoSi2(111)", "subject": "The electrical resistance and the adhesion of a join that holds foreign atoms, such as an etch, a precursor or the air leaves, as at the floor of a via in a chip's wiring.", "series": ["Conductors on both sides of about 7.5 N atoms per nm² (what changes is the conductor)", "N between two crystals of Si-terminated CoSi2(111) (what changes is its amount)", "About 7.5 foreign atoms per nm² between two crystals of Si-terminated CoSi2(111) (what changes is their element)"], "method": {"structure": "Plane-wave PAW r²SCAN in our DFT code, at 0 K, with a smooth cutoff centred on 510 eV and no spin–orbit coupling. The slab has 131 atoms and 61 Å², with vacuum beyond it and a dipole correction. Its crystals share one plane lattice, at which each bulk was relaxed along the normal. Each lead's outer planes keep that bulk's spacing, and the upper ones move as one block. The rest was relaxed with 14 k-points in the plane and 0.2 eV of Gaussian smearing, without spin.", "search": "The learned potentials PET-MAD-XS and PET-MAD proposed forms, in 2,880 relaxations and short anneals. Those varied each crystal's translation and twin, the foreign atoms' places, those of a compound's unlike atoms, and the number of each lead's atoms at its face (by whole formula units), which come from or go to its bulk. The first, independent searches ended 0.07, 0.13, 0.35 and 0.52 J/m² over PET-MAD's lowest, and others went on from their forms, so a lower one may well exist. r²SCAN relaxed 14 forms, and the lowest that kept both leads' crystals whole is given. The faces, their orientation and the repeat were chosen, and the foreign atoms were kept at the join and from forming a gas's molecules, so their loss wasn't tried.", "resistance": "Landauer transmission at zero bias between two semi-infinite perfect crystals, from plane-wave PAW DFT in our DFT code, in r²SCAN, PBEsol and LAK (the meta-GGA of Lebeda, Aschebrock and Kümmel), all on one structure. The junction's potential comes from a slab of 221 atoms, with about 15 Å or more of each crystal, k-points that span 38 Å or more, a Gaussian smearing of 0.1 eV and no search for lower electronic states. Each crystal's potential comes from a bulk run of its own. The plane waves fade out smoothly around 510 eV in r²SCAN, 480 eV in PBEsol and 570 eV in LAK. The conductance per area, G, is averaged over the electrons' energies at 300 K, with the atoms at rest, and is summed over 82 inequivalent k-points in r²SCAN, on a fixed mesh of 16×10. With G₁ and G₂ the perfect crystals' ballistic conductances, the specific resistance is 1/G − (1/G₁ + 1/G₂)/2, a formula that takes the arriving electrons' directions to be randomised. 1 fΩ m² is 10⁻¹⁵ Ω m².", "adhesion": "The work of separation is the least that was found for a cut at the join, with the foreign atoms free to take any place on either face, so a fast crack may need more. The leads' atoms only relax after each such move, though that can rebuild a face. None comes from or goes to the bulk on parting, so the faces keep any vacancies of the join. The potentials relaxed 696 partings, and r²SCAN their best 6. Those came from two independent searches, whose works differed by 0.05 J/m² (2.2%). They tried other places for the foreign atoms only in cuts that ran among them or within about a plane of the nearest, though then from any depth, and only relaxed the other cuts. Each half keeps the stack's plane lattice, and was shaken and relaxed by r²SCAN, with no other search for reconstructions. The energies are single points with 28 k-points and 0.15 eV of smearing, extrapolated to none, each with a search for lower electronic states, which tries other magnetic orders in r²SCAN only. PBEsol and RPBE use r²SCAN's structures, scaled evenly to their own mean volume of the two leads."}, "checks_and_errors": {"resistance": "This method missed its lab check. On sharp joins of 27 pairs of elemental metals, the main method differed from the resistances measured in cold, mostly sputtered multilayers by a factor of 1.8 on average, with 16 too high, and several off by over threefold. A magnet counted by a quarter of the sum of its two spins' resistances. Without the 4 pairs that mix most in those samples the mean factor was 1.6. Where two pairs' measurements differ by over 75%, it ordered them rightly 83% of the time. Through a layer of h-BN it was many orders of magnitude under the one measurement, whose transferred sheet may not have been in clean contact. We found no usable measurement for a conducting liner, a residue or a compound's join. As a second code, SIESTA with TBtrans repeated 88 of our smaller junctions in PBEsol, on the same structures and by the same formula. Of those, 53 had a liner or residue, and 81 were drawn at random. It gave no result on 2 more. It hadn't finished 2 more. Our DFT code's whole resistance differed from SIESTA's by a median 1.9%, and by at most 17%.", "adhesion": "Works of adhesion missed our lab check, on 12 similar pairs, nearly all with Cu. Clean cells at 0 K differed from the measurements, most of which were made hot, by 99% of their size on average (10 too high).", "our_tests_of_these_stacks": "In 12 stacks, longer leads with refined k-points moved the resistance by under 4%, but by 9% through graphene. In eight, denser k-points moved the work by under 1%. The structure is far less sure. Nearly tied forms have differed twofold in resistance. In ten such joins a repeat of 1.6 to 2 times the area, with nearly the same amount, changed the resistance by a median 11% and by up to 33%. It changed the work by a median 11% and by up to 43%, except that the weakest join's doubled. Those changes include any misses of the searches. In 12 drawn at random, a search of twice the effort from another seed ended over 0.01 J/m² lower twice and higher twice, by up to 0.09 J/m² (about 4% of a typical work). ", "limits": "A join with foreign atoms is in the lowest form that was found with the conductors' faces free to rearrange, and not as a process would leave it. Leads of one conductor are aligned or twinned, so their clean join has no ordinary grain boundary and little or no resistance, whereas two conductors' has its own. The repeat is too small for wide islands. Semilocal functionals can make an oxide or a halide conduct too well."}, "layers_in_r²SCAN": {"lower CoSi2": {"crystal": "fluorite", "surface_cells": 5, "principal_strains_in_the_plane_percent": [0.0, 0.0], "strain_along_the_normal_percent": 0.0}, "N": {"atoms": {"N": 5}, "atoms_per_nm2": 8.2, "range_of_their_heights_A": 0.11}, "upper CoSi2": {"crystal": "fluorite", "surface_cells": 5, "principal_strains_in_the_plane_percent": [0.0, 0.0], "strain_along_the_normal_percent": 0.0, "least_angle_between_its_closest_rows_and_those_of_the_crystal_below_deg": 0, "orientation": "the lower lead's, turned by 180° about the normal"}, "the_conductor's_atoms_at_the_join_beyond_two_perfect_faces": 6}, "resistance": {"by_method": {"r²SCAN": {"specific_resistance_fOhm_m2": 6.92, "conductance_per_fOhm_m2": 0.123, "perfect_crystal's_ballistic_conductance_per_fOhm_m2": 0.828, "percent_of_channels_reflected": 85.1, "change_in_the_resistance_on_every_other_k_point_percent": 0.5}, "PBEsol": {"specific_resistance_fOhm_m2": 6.07, "conductance_per_fOhm_m2": 0.1376, "perfect_crystal's_ballistic_conductance_per_fOhm_m2": 0.836, "percent_of_channels_reflected": 83.5, "change_in_the_resistance_on_every_other_k_point_percent": 0.1}, "LAK": {"specific_resistance_fOhm_m2": 7.56, "conductance_per_fOhm_m2": 0.1139, "perfect_crystal's_ballistic_conductance_per_fOhm_m2": 0.821, "percent_of_channels_reflected": 86.1, "change_in_the_resistance_on_every_other_k_point_percent": 0.8}}, "range_across_methods_as_percent_of_their_mean": 21.7, "what_it_adds_to_a_via_of_10_by_10_nm_in_r²SCAN_ohm": 69.2}, "adhesion": {"the weakest cut": {"work_of_separation_J_m2": {"r²SCAN": 2.12, "PBEsol": 2.24, "RPBE": 1.55}, "N_atoms_on_each_half": {"lower": 0, "upper": 5}, "outer_layers_of_each_relaxed_half_ending_at_its_face": {"lower": "5 Co / 5 Si / 2 Co / 5 Si / 5 Co / 5 Si", "upper": "5 Si / 5 Co + 5 Si (over 1.0 Å) / 5 N + 4 Si"}, "work_functions_of_the_parted_faces_in_r²SCAN_eV": {"lower half": 4.84, "upper half": 4.7}}}, "other_low_forms": [{"r²SCAN_energy_over_the_given_form_J_m2": 0.0, "r²SCAN_specific_resistance_fOhm_m2": 9.56, "doubts": ["Some of these results are doubtful; see the notes after them."], "notes_on_the_results": {"doubts": ["In r²SCAN: a crystal's potential in the slab strays from its bulk's by over 0.15 eV somewhere, so the slab may be too short."]}}, {"r²SCAN_energy_over_the_given_form_J_m2": 0.067, "r²SCAN_specific_resistance_fOhm_m2": 8.01, "doubts": ["Some of these results are doubtful; see the notes after them."], "notes_on_the_results": {"doubts": ["In r²SCAN: a crystal's potential in the slab strays from its bulk's by over 0.15 eV somewhere, so the slab may be too short."]}}], "with_copper_for_comparison": {"Cu(111) | about 7.5 N atoms per nm² | Cu(111)": {"specific_resistance_fOhm_m2": {"r²SCAN": 1.45, "PBEsol": 1.42, "LAK": 1.49}, "work_of_separation_J_m2": {"r²SCAN": 2.31, "PBEsol": 2.48, "RPBE": 1.54}, "notes": ["On parting, 9 Cu of the leads moved by over 1 Å (up to 2.1), and the work includes whatever that rebuilding gains."]}}, "bonds_and_charges_in_r²SCAN": {"N": {"its_atoms": {"N": {"atoms": 5, "mean_bader_charge_e": -2.46}}, "their_neighbours": {"N-N": {"shortest_A": 2.81}, "N-Si": {"shortest_A": 1.73, "within_2.18_A": {"for_each_atom": 3.8, "mean_A": 1.82}}, "N-Co": {"shortest_A": 3.01}}, "the_leads'_atoms_within_its_range_of_heights": {"Si": {"atoms": 3, "mean_bader_charge_e": 1.47}}, "the_leads'_atoms_that_it_touches_beyond_that_range": {"Si": {"atoms": 11, "mean_bader_charge_e": 1.26}}}, "the leads' deeper relaxed planes": {"lower CoSi2": {"Si": {"atoms": 15, "mean_bader_charge_e": 0.6}, "Co": {"atoms": 7, "mean_bader_charge_e": -0.85}}, "upper CoSi2": {"Si": {"atoms": 15, "mean_bader_charge_e": 0.57}, "Co": {"atoms": 5, "mean_bader_charge_e": -1.16}}}, "net_bader_charge_e_per_nm2": {"N": -20.1}}, "notes": ["From the bottom up, the repeat's layers of atoms around the N are 2 Co / 10 Si + 5 Co (over 1.5 Å) / 5 N + 4 Si / 5 Co + 5 Si (over 1.0 Å) / 5 Si, with 1.6, 2.5, 2.0 and 1.1 Å between their mean heights. The plane there that the fewest bonds between the leads' atoms cross has 32% as many as in the lower crystal, counting a bond as fading from 2.37 to 2.65 Å.", "In r²SCAN, PBEsol and LAK: a crystal's potential in the slab strays from its bulk's by over 0.15 eV somewhere, so the slab may be too short."], "structure": {"about": "The relaxed slab. Its first 30 atoms and its next 30 are perfect crystal, which the lower and the upper lead continue.", "cell_A": [[6.5102, 0.0, 0.0], [-3.2551, 9.3966, 0.0], [0.0, 0.0, 39.0]], "atoms_A": [["Si", 2.17, 7.517, 11.103], ["Si", 5.425, 1.879, 11.103], ["Si", -1.085, 5.638, 11.103], ["Si", 2.17, 0.0, 11.103], ["Si", 2.17, 3.759, 11.103], ["Co", 1.085, 5.638, 10.336], ["Co", 4.34, 0.0, 10.336], ["Co", 4.34, 3.759, 10.336], ["Co", -2.17, 7.517, 10.336], ["Co", 1.085, 1.879, 10.336], ["Si", 3.255, 5.638, 9.569], ["Si", 0.0, 0.0, 9.569], ["Si", 0.0, 3.759, 9.569], ["Si", 0.0, 7.517, 9.569], ["Si", 3.255, 1.879, 9.569], ["Si", 4.34, 0.0, 8.034], ["Si", 4.34, 3.759, 8.034], ["Si", -2.17, 7.517, 8.034], ["Si", 1.085, 1.879, 8.034], ["Si", 1.085, 5.638, 8.034], ["Co", 0.0, 7.517, 7.267], ["Co", 3.255, 1.879, 7.267], ["Co", 3.255, 5.638, 7.267], ["Co", 0.0, 0.0, 7.267], ["Co", 0.0, 3.759, 7.267], ["Si", 2.17, 7.517, 6.5], ["Si", 5.425, 1.879, 6.5], ["Si", -1.085, 5.638, 6.5], ["Si", 2.17, 0.0, 6.5], ["Si", 2.17, 3.759, 6.5], ["Si", 2.112, 0.006, 26.725], ["Si", -1.143, 5.644, 26.725], ["Si", 5.367, 1.885, 26.725], ["Si", 2.112, 7.523, 26.725], ["Si", 2.112, 3.764, 26.725], ["Co", 4.282, 0.006, 27.492], ["Co", 1.027, 5.644, 27.492], ["Co", 1.027, 1.885, 27.492], ["Co", -2.228, 7.523, 27.492], ["Co", 4.282, 3.764, 27.492], ["Si", -0.058, 7.523, 28.259], ["Si", -0.058, 3.764, 28.259], ["Si", 6.452, 0.006, 28.259], ["Si", 3.197, 5.644, 28.259], ["Si", 3.197, 1.885, 28.259], ["Si", 1.027, 1.885, 29.793], ["Si", -2.228, 7.523, 29.793], ["Si", 4.282, 3.764, 29.793], ["Si", 4.282, 0.006, 29.793], ["Si", 1.027, 5.644, 29.793], ["Co", 3.197, 1.885, 30.561], ["Co", -0.058, 7.523, 30.561], ["Co", -0.058, 3.764, 30.561], ["Co", 6.452, 0.006, 30.561], ["Co", 3.197, 5.644, 30.561], ["Si", 2.112, 0.006, 31.328], ["Si", -1.143, 5.644, 31.328], ["Si", 5.367, 1.885, 31.328], ["Si", 2.112, 7.523, 31.328], ["Si", 2.112, 3.764, 31.328], ["Si", 4.337, 3.787, 17.185], ["Si", 1.033, 5.723, 17.25], ["Si", 1.04, 1.707, 17.298], ["Si", -2.193, 7.595, 20.767], ["Si", 1.086, 9.304, 17.082], ["Co", 3.142, 1.892, 16.604], ["Co", 3.369, 5.738, 16.622], ["Co", 6.499, 0.002, 16.193], ["Co", 0.089, 3.683, 16.632], ["Co", -0.083, 7.495, 16.31], ["Si", 5.313, 1.897, 15.819], ["Si", -1.008, 5.534, 15.794], ["Si", 2.223, 0.011, 15.808], ["Si", 2.223, 3.888, 15.854], ["Si", 2.098, 7.473, 15.772], ["Si", 3.213, 5.534, 14.183], ["Si", 6.429, -0.007, 13.979], ["Si", -0.039, 3.859, 14.191], ["Si", 0.095, 7.512, 14.071], ["Si", 3.346, 1.886, 14.184], ["Co", 2.144, 3.7, 13.486], ["Co", 2.231, 7.456, 13.411], ["Co", 5.478, 1.937, 13.481], ["Co", -1.122, 5.686, 13.449], ["Co", 2.147, 0.015, 13.49], ["Si", 4.329, 3.775, 12.639], ["Si", -2.144, 7.527, 12.532], ["Si", 1.096, 1.884, 12.547], ["Si", 1.079, 5.6, 12.636], ["Si", 4.336, 0.01, 12.631], ["Si", 0.97, 5.752, 20.581], ["Si", 1.004, 1.833, 20.758], ["Si", 6.216, 0.029, 19.391], ["Si", 4.269, 3.772, 20.629], ["Si", 0.913, 9.306, 20.785], ["Co", 3.248, 5.646, 21.208], ["Co", 3.146, 1.863, 21.232], ["Co", -0.109, 7.526, 21.555], ["Co", -0.017, 3.795, 21.193], ["Co", 6.357, 0.012, 21.541], ["Si", 2.119, 3.804, 22.062], ["Si", 2.053, 0.023, 22.199], ["Si", -1.133, 5.609, 22.109], ["Si", 5.315, 1.947, 22.109], ["Si", 2.096, 7.451, 22.149], ["Si", -0.049, 7.524, 23.778], ["Si", -0.05, 3.773, 23.586], ["Si", 6.456, 0.008, 23.792], ["Si", 3.206, 5.635, 23.602], ["Si", 3.183, 1.9, 23.618], ["Co", 2.13, 7.495, 24.444], ["Co", 2.111, 3.775, 24.373], ["Co", 2.13, 0.029, 24.463], ["Co", -1.149, 5.619, 24.409], ["Co", 5.351, 1.926, 24.397], ["Si", 1.022, 5.624, 25.187], ["Si", 1.021, 1.918, 25.181], ["Si", -2.211, 7.511, 25.197], ["Si", 4.259, 3.773, 25.182], ["Si", 4.303, 0.019, 25.196], ["N", 1.33, 6.129, 18.909], ["N", -2.694, 7.957, 18.969], ["Co", 1.112, 1.93, 14.939], ["N", 0.482, 1.532, 18.982], ["Si", -2.125, 7.69, 17.277], ["Si", 3.553, 1.737, 18.94], ["Si", -0.143, 3.321, 18.943], ["N", 4.543, 0.16, 18.869], ["Si", 3.071, 6.139, 18.941], ["Co", -2.198, 7.477, 14.877], ["N", 4.565, 3.237, 18.894]]}, "run_times": ["r²SCAN relaxation of a bulk crystal, in our DFT code (3 atoms): 5 s on 8 vCPUs (AMD EPYC).", "r²SCAN relaxation of the bulk crystals on their common plane lattice, in our DFT code (3 atoms): 11 s on 8 vCPUs (AMD EPYC).", "search for the stack's forms with the learned potentials PET-MAD-XS and PET-MAD, 10 runs (131 atoms): 1,087 to 3,786 s each on 16 vCPUs (AMD EPYC).", "r²SCAN relaxation of the stack, in our DFT code, 14 runs (128 to 134 atoms): 227 to 1,019 s each on 16 vCPUs (AMD EPYC, Intel Xeon).", "r²SCAN single point of a strained bulk crystal, in our DFT code (3 atoms): 13 s on 8 vCPUs (AMD EPYC).", "r²SCAN single point, in our DFT code (131 atoms): 630 s on 32 vCPUs (AMD EPYC).", "r²SCAN single point, in our DFT code, 2 runs (131 atoms): 62 to 64 s each on one H100.", "search for the weakest cut with the learned potentials PET-MAD-XS and PET-MAD, 2 runs (131 atoms): 342 to 366 s each on 16 vCPUs (AMD EPYC, Intel Xeon).", "r²SCAN relaxation of one of the parted halves, in our DFT code, 12 runs (60 to 71 atoms): 57 to 274 s each on 16 vCPUs (AMD EPYC, Intel Xeon).", "r²SCAN single point, in our DFT code, 2 runs (62 to 69 atoms): 434 to 1,716 s each on 16 vCPUs (AMD EPYC, Intel Xeon).", "PBEsol relaxation of a bulk crystal, in our DFT code (3 atoms): 8 s on 8 vCPUs (AMD EPYC).", "PBEsol single point, in our DFT code, 2 runs (62 to 69 atoms): 645 to 702 s each on 16 vCPUs (AMD EPYC, Intel Xeon).", "RPBE relaxation of a bulk crystal, in our DFT code (3 atoms): 11 s on 8 vCPUs (AMD EPYC).", "RPBE single point, in our DFT code, 2 runs (62 to 69 atoms): 324 to 491 s each on 16 vCPUs (AMD EPYC, Intel Xeon).", "PBEsol single point, in our DFT code (131 atoms): 33 s on one H100.", "RPBE single point, in our DFT code (131 atoms): 33 s on one H100.", "r²SCAN transmission in our DFT code, 3 runs (221 atoms): 73 to 80 s each on one H100.", "PBEsol transmission in our DFT code (221 atoms): 65 s on one H100.", "LAK transmission in our DFT code (221 atoms): 92 s on one H100."]}